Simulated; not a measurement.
{"formula": "Rb2NaPdF6", "space_group": "I4/mmm", "property": "orbital make-up of the electronic states", "method": {"name": "r²SCAN, with Löwdin's projections of the states", "program": "our DFT code", "known_error": "In our tests on 61 crystals, our DFT code and VASP agreed within 0.05 eV on a centre and 1 point on a share nine times in ten, but another choice of orbitals often changes a share by 10 to 60% of itself, and typically moves a centre by 0.1 eV, or by 0.3 for an early metal's d and 0.7 for a metal's p."}, "notes": ["Our DFT code projects the states on free atoms' orbitals, made orthogonal by Löwdin's method, and our own script averages over energy, so counts and shares are approximate.", "A shell's centre is the mean energy of the middle 80% of its filled states, over all its element's atoms, and its marks are the means around their 10% and 90% points. Its count includes its share of the bonds, so a formally empty shell has one too.", "What a shell has below the lowest energy that is counted, as in the 2s bands of N, O and F, is left out, so its count can be short.", "Energies are from the valence-band top, and states are counted down to −12 eV, or −17 for Rb 4p. A shell may have gaps between its marks, so its centre is a mean and needn't be a level. Weight in a distant band can pull a mark far out, and the centre too.", "The shares of the highest filled and the lowest empty state are means over any states that are degenerate with them. Those within 0.3 eV can differ, since a flatter band nearby can outweigh that state.", "The rest of the states lies in shells that aren't named, such as most elements' outer s, or in no orbital, as between the atoms. Most metals' empty p shells aren't projected on, so their neighbours' counts and shares take in part of that weight.", "These states are calculated without spin–orbit coupling, which would split Rb 4p.", "The remaining notes are on the crystal's structure and ground state.", "r²SCAN can choose the wrong magnetic order, or give one to a crystal that really has none."], "caution": "The crystal's structure or ground state is in some doubt; see the notes after the results.", "values": {"filled_shells": {"Rb 4p": {"electrons_per_atom": 6.0, "centre_eV": -9.06, "lower_mark_eV": -9.2, "upper_mark_eV": -8.8}, "Pd 4d": {"electrons_per_atom": 7.9, "centre_eV": -3.2, "lower_mark_eV": -6.2, "upper_mark_eV": -0.9}, "F 2p": {"electrons_per_atom": 5.7, "centre_eV": -3.64, "lower_mark_eV": -5.5, "upper_mark_eV": -2.1}}, "shares_within_0.3_eV_of_the_valence_band_top_percent": {"Pd 4d": 49, "F 2p": 46, "the rest": 4}, "shares_within_0.3_eV_of_the_conduction_band_bottom_percent": {"Pd 4d": 55, "F 2p": 40, "the rest": 5}, "shares_of_the_highest_filled_state_percent": {"Pd 4d": 49, "F 2p": 48, "the rest": 4}, "shares_of_the_lowest_empty_state_percent": {"Pd 4d": 57, "F 2p": 35, "the rest": 8}}, "structure": {"cell": {"a": 5.956, "c": 8.809}, "sites": [["Rb", "4d", 0, 0.5, 0.25], ["Na", "2a", 0, 0, 0], ["Pd", "2b", 0, 0, 0.5], ["F", "4e", 0, 0, 0.2527], ["F", "8h", 0.2669, 0.2669, 0]], "relaxed_in": "r²SCAN", "starting_structure": "a calculated one from the Materials Project"}, "ground_state": {"method": "r²SCAN", "program": "our DFT code", "energy_above_hull_meV_per_atom": 0, "magnetic_order": "antiferromagnetic", "kind_of_order_is_decided_in_this_method": false}, "notes_on_the_results": {"notes": ["The highest energy at which Rb 4p holds most of the states is −8.86 eV, and the next band begins 2.10 eV above that.", "The remaining notes are on the crystal's structure and ground state.", "Learned potentials relaxed some other structures of this formula and put them higher, and DFT didn't calculate them, so one may still be lower.", "The magnetic order is undecided, since the lowest states are too close to rank with confidence.", "Without a U, the gap in r²SCAN of a compound with moments on an open d shell can be several times too narrow."]}, "run_times": {"this_property": ["Our DFT code, r²SCAN single point with density of states (20 atoms, 100 k-points, 700-point k-mesh for the density of states, spin-polarised): 66 s on 16 vCPUs (Intel Xeon)."]}}